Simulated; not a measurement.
{"formula": "Mg5NiPt4", "space_group": "P4/mmm", "property": "plasma frequency and Fermi velocity", "method": {"name": "r²SCAN", "program": "The DFT code and BoltzTraP2 26.3.1", "known_error": "In our tests on 28 metals, its plasma frequencies missed the measured ones by 13% in the median and were mostly too high, most of all in the magnets Fe and FeSn, at 1.7 and 2.6 times the measured."}, "notes": ["BoltzTraP2 interpolated the bands from 364 irreducible k-points. The sums over the Fermi surface are at 300 K, without spin–orbit coupling. The plasma frequency is Drude's, unscreened. All electrons are taken to have one mean free path λ, which isn't calculated. Correlations that make electrons heavier are left out."], "structure": {"cell": {"a": 2.982, "c": 16.989}, "sites": [["Mg", "1a", 0, 0, 0], ["Mg", "2g", 0, 0, 0.2044], ["Mg", "2g", 0, 0, 0.4068], ["Ni", "1d", 0.5, 0.5, 0.5], ["Pt", "2h", 0.5, 0.5, 0.1025], ["Pt", "2h", 0.5, 0.5, 0.3071]], "relaxed_in": "r²SCAN", "starting_structure": "a calculated one from the Alexandria database"}, "values": {"plasma_frequency_eV": 6.64, "rms_fermi_velocity_1e5_m_per_s": 11.0, "resistivity_times_mean_free_path_1e-16_ohm_m2": 12.9, "lowest_plasma_frequency_eV": 6.36, "highest_plasma_frequency_eV": 7.16, "resistivity_times_mean_free_path_along_best_axis_1e-16_ohm_m2": 10.9, "resistivity_times_mean_free_path_along_worst_axis_1e-16_ohm_m2": 14.2}, "ground_state": {"method": "r²SCAN", "program": "dft", "energy_above_hull_meV_per_atom": 33, "magnetic_order": "none"}, "notes_on_the_results": {"notes": ["The plasma frequency is 6.36 eV in the ab plane and 7.16 along c, with a root mean square of 6.64. On their own k-mesh, these sums have 0.21 states per eV and atom at the Fermi level.", "The resistivity times λ is 14.2 × 10⁻¹⁶ Ω m² in the ab plane and 10.9 along c, with a harmonic mean of 12.9."]}, "run_times": {"this_property": ["r²SCAN single point with band energies (10 atoms, 507 k-points, bands at 63 k-points): 21 s on 4 vCPUs (AMD EPYC).", "r²SCAN single point with band energies, 4 runs (10 atoms, 507 k-points): from 12 s to 18 s (both of those: bands at 320 k-points) on 16 vCPUs (AMD EPYC), summing to 59 s.", "BoltzTraP2, band interpolation and Boltzmann transport, 3 runs (10 atoms, 13 bands): from 17 s (63 irreducible k-points) to 22 s (156 irreducible k-points) on 4 vCPUs (AMD EPYC), summing to 57 s.", "Together these used 21 vCPU-minutes."]}}